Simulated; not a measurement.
{"material": "amorphous B₅₆Ca₃₈Al₆ oxide", "family": "silicate glasses and oxynitrides", "design": {"base": "B", "second": "Al", "second_percent": 6, "third": "Ca", "third_percent": 38, "fourth": null, "fourth_percent": 0, "nitrogen": 0}, "nominal_atomic_percent": {"Al": 2.6, "B": 24.24, "Ca": 16.45, "O": 56.71}, "method": "One cell of this glass, which learned potentials quenched from the melt and DFT then relaxed. One cell's values scatter about the glass's. Springs kept the hot anions from pairing. So fast a quench leaves more disorder than a real glass has, and the composition may really crystallise or unmix. VASP then calculated the cells in r²SCAN+rVV10 at one k-point, without spin. A cell counts as relaxed if no force is over 0.15 eV/Å. A learned potential proposes how the ions follow a strain or a field, and directions in which it slides are pinned. That can leave one cell's modulus a fifth too high. The moduli are Voigt's averages, an upper bound. Neighbours are counted within 1.32 times the cation's usual distance to its three nearest anions, and their means are over the cations. The mean bond length averages each kind of bond's median. The formation energy is from the elements' crystals and molecules, whose runs had their own cutoff and k-meshes, with no correction. The electrons' responses are plain r²SCAN's. The spectrum is of independent electrons on a finer mesh, with the empty bands raised by HSE06's shift. Tauc's line is fitted where α is 30,000 to 200,000 per cm, and no gap is given where it ends well below the cells' lowest transitions. The index is at 633 nm, from ε∞ in a finite field, with that spectrum's dispersion.", "check_against_measurements": {"summary": "Against measurements on dense films and bulk glasses of oxides and oxynitrides, this method's mean error, and its root-mean-square error in a change, were: density 1% low and 5% (45 cases); Young's modulus 18% low and 21% (29 cases); index 1% high and 3% (34 cases); dielectric constant κ 3% low and 37% (76 cases); Tauc gap 13% low and 23% (31 cases, and 1 with no value). Over amorphous materials of all sorts, they were 1% high and 2% for 50 bond lengths, and 1% high and 13% for 53 coordination numbers. No formation energy or thermal conductivity was compared.", "properties": {"density": {"bar": "met", "least_change_taken_as_resolved": "12%"}, "Young's modulus": {"bar": "missed, with an error in a change of 21% (23% among films), against a bar of 11% and 64% for predicting no change", "least_change_taken_as_resolved": "26%"}, "refractive index": {"bar": "missed, with an error in a change of 4.1% among films, against a bar of 3.5% and 19% for predicting no change", "least_change_taken_as_resolved": "7%"}, "dielectric constant κ": {"bar": "missed, with an error in a change of 37% (45% among films), against a bar of 15% and 90% for predicting no change", "least_change_taken_as_resolved": "57%"}, "Tauc gap": {"bar": "missed, with an error in a change of 23%, against a bar of 9% and 39% for predicting no change", "least_change_taken_as_resolved": "26%"}, "mean bond length": {"bar": "missed, with an error in a change of 2.7% among films, against a bar of 2% and 22% for predicting no change", "least_change_taken_as_resolved": "4%"}, "mean coordination number": {"bar": "missed, with an error in a change of 13% (15% among films), against a bar of 10% and 69% for predicting no change", "least_change_taken_as_resolved": "17%"}}}, "atoms_in_the_cell": {"Al": 3, "B": 23, "Ca": 16, "O": 55}, "density_g_per_cm3": 2.687, "youngs_modulus_gpa": 69.256, "mean_coordination": 4.643, "mean_bond_length_angstrom": 1.999, "formation_energy_ev_per_atom": -2.961, "bulk_modulus_gpa": 65.878, "shear_modulus_gpa": 26.138, "failures": [], "structure_from_the_learned_potential": {"cubic_cell_side_angstrom": 10.501, "positions_angstrom": {"Al": [[0.704, 8.828, 5.808], [8.358, 8.042, 1.054], [0.004, 9.941, 10.427]], "B": [[2.557, 9.899, 8.577], [6.56, 2.372, 7.826], [6.875, 8.984, 3.285], [2.453, 6.928, 3.15], [6.41, 7.371, 9.777], [7.225, 5.979, 7.837], [0.837, 4.021, 10.148], [4.725, 5.964, 0.529], [5.1, 1.033, 1.348], [6.551, 2.974, 5.391], [1.015, 0.424, 4.026], [3.381, 2.808, 5.983], [1.506, 2.642, 3.232], [4.762, 7.577, 3.228], [10.07, 6.363, 5.487], [3.63, 0.265, 6.467], [10.071, 2.015, 0.072], [10.056, 9.829, 8.159], [10.005, 2.316, 4.577], [2.349, 5.815, 10.415], [7.991, 3.737, 3.477], [2.829, 7.637, 7.599], [0.529, 7.823, 1.631]], "Ca": [[2.275, 5.313, 6.016], [4.506, 4.413, 8.615], [8.746, 4.352, 6.422], [5.482, 8.058, 7.269], [7.551, 4.311, 0.025], [7.369, 6.312, 4.152], [4.101, 4.272, 2.857], [10.034, 6.527, 9.147], [8.514, 0.863, 2.154], [3.259, 8.588, 0.461], [4.897, 0.512, 4.002], [10.445, 5.041, 2.516], [8.238, 0.529, 5.742], [0.839, 1.785, 7.564], [7.188, 0.288, 9.725], [2.475, 1.505, 0.902]], "O": [[1.897, 7.909, 6.669], [10.211, 0.86, 4.194], [7.988, 4.563, 2.436], [10.259, 8.733, 8.927], [4.262, 0.133, 0.696], [1.704, 6.843, 9.937], [10.083, 7.689, 5.183], [5.253, 6.359, 3.349], [7.408, 10.06, 3.847], [1.883, 10.317, 9.65], [1.852, 1.271, 3.285], [7.204, 6.425, 6.542], [8.795, 9.661, 0.588], [5.303, 4.775, 0.437], [3.78, 3.679, 5.054], [0.959, 9.012, 1.188], [6.45, 0.896, 1.315], [9.872, 7.203, 1.275], [1.906, 3.416, 2.224], [5.491, 8.761, 3.474], [6.129, 6.279, 8.657], [7.134, 1.178, 7.603], [8.795, 2.347, 0.16], [6.095, 2.832, 9.004], [7.615, 6.947, 10.442], [7.564, 8.024, 2.612], [3.337, 5.963, 0.906], [9.836, 0.476, 8.87], [2.768, 3.214, 7.155], [2.649, 0.246, 7.484], [6.455, 3.348, 6.734], [6.419, 1.767, 4.925], [6.423, 8.653, 9.182], [8.232, 5.225, 8.388], [5.191, 7.206, 0.187], [3.436, 7.884, 2.876], [9.694, 2.378, 5.959], [4.472, 1.989, 2.146], [0.615, 2.692, 9.774], [4.504, 9.831, 6.168], [3.559, 1.428, 5.703], [1.229, 7.047, 2.529], [0.662, 3.126, 4.209], [2.153, 4.478, 9.945], [3.212, 8.665, 8.52], [8.879, 2.691, 3.623], [2.59, 5.881, 3.937], [10.369, 4.76, 0.165], [1.485, 9.814, 4.587], [0.146, 1.041, 0.865], [7.095, 4.004, 4.566], [3.573, 6.507, 7.558], [9.473, 5.525, 4.568], [0.053, 5.789, 6.652], [10.22, 9.941, 6.796]]}}, "structure_relaxed_by_dft": {"cubic_cell_side_angstrom": 10.458, "positions_angstrom": {"Al": [[0.705, 8.787, 5.772], [8.315, 8.008, 1.037], [10.446, 9.912, 10.389]], "B": [[2.561, 9.867, 8.522], [6.505, 2.324, 7.82], [6.87, 8.929, 3.3], [2.435, 6.908, 3.142], [6.367, 7.344, 9.729], [7.184, 5.95, 7.803], [0.796, 4.007, 10.086], [4.7, 5.946, 0.538], [5.055, 1.01, 1.342], [6.552, 2.962, 5.385], [1.016, 0.395, 3.969], [3.415, 2.804, 5.943], [1.514, 2.62, 3.219], [4.743, 7.542, 3.189], [10.011, 6.348, 5.484], [3.651, 0.266, 6.406], [9.975, 2.006, 0.049], [10.011, 9.803, 8.13], [9.993, 2.302, 4.574], [2.32, 5.795, 10.375], [7.984, 3.748, 3.463], [2.809, 7.584, 7.575], [0.522, 7.801, 1.62]], "Ca": [[2.246, 5.259, 5.991], [4.495, 4.388, 8.55], [8.725, 4.321, 6.417], [5.444, 8.03, 7.236], [7.527, 4.321, 0.048], [7.325, 6.287, 4.135], [4.082, 4.255, 2.823], [9.976, 6.508, 9.091], [8.502, 0.851, 2.198], [3.232, 8.57, 0.446], [4.978, 0.512, 3.969], [10.399, 5.013, 2.507], [8.224, 0.476, 5.785], [0.848, 1.766, 7.516], [7.085, 0.305, 9.74], [2.447, 1.526, 0.852]], "O": [[1.886, 7.874, 6.641], [10.169, 0.846, 4.162], [7.934, 4.578, 2.423], [10.198, 8.703, 8.899], [4.25, 0.176, 0.574], [1.686, 6.834, 9.898], [9.989, 7.678, 5.188], [5.234, 6.317, 3.258], [7.41, 9.972, 3.915], [1.855, 10.285, 9.579], [1.841, 1.242, 3.213], [7.182, 6.406, 6.507], [8.741, 9.635, 0.596], [5.278, 4.756, 0.442], [3.842, 3.691, 5.039], [0.957, 8.999, 1.19], [6.393, 0.785, 1.467], [9.83, 7.178, 1.242], [1.862, 3.415, 2.202], [5.482, 8.707, 3.476], [6.078, 6.256, 8.61], [7.076, 1.128, 7.595], [8.692, 2.319, 0.16], [6.025, 2.771, 9.001], [7.574, 6.909, 10.387], [7.551, 7.984, 2.599], [3.307, 5.942, 0.913], [9.779, 0.494, 8.836], [2.777, 3.188, 7.114], [2.679, 0.258, 7.432], [6.418, 3.316, 6.733], [6.479, 1.754, 4.9], [6.401, 8.628, 9.131], [8.177, 5.185, 8.361], [5.153, 7.192, 0.181], [3.418, 7.865, 2.847], [9.642, 2.352, 5.948], [4.416, 1.976, 2.121], [0.55, 2.69, 9.689], [4.522, 9.781, 6.109], [3.597, 1.429, 5.64], [1.204, 7.024, 2.533], [0.743, 3.08, 4.273], [2.118, 4.458, 9.896], [3.215, 8.627, 8.479], [8.929, 2.749, 3.574], [2.583, 5.864, 3.933], [10.29, 4.747, 0.161], [1.486, 9.741, 4.532], [0.124, 1.057, 0.857], [7.098, 3.995, 4.571], [3.542, 6.445, 7.538], [9.443, 5.49, 4.559], [0.038, 5.785, 6.662], [10.229, 9.926, 6.772]]}}, "run_times": ["melt and quench on the learned potential PET-MAD-S 1.6 (with VASP's single points, to correct its pressure), 6 runs (97 to 104 atoms): 2,837 to 10,269 s each on 4 vCPUs (AMD EPYC, Intel Xeon).", "r²SCAN+rVV10 relaxation in VASP, 6 runs (97 to 104 atoms): 377 to 846 s each on 16 vCPUs (AMD EPYC, Intel Xeon).", "r²SCAN response to a field in VASP, 4 runs (97 to 104 atoms): 661 to 1,809 s each on 16 vCPUs (AMD EPYC, Intel Xeon).", "r²SCAN+rVV10 force constants in VASP, 4 runs (97 to 104 atoms): 599 to 1,146 s each on 16 vCPUs (AMD EPYC).", "r²SCAN+rVV10 elastic constants in VASP, 5 runs (97 to 104 atoms): 866 to 1,236 s each on 16 vCPUs (AMD EPYC, Intel Xeon).", "HSE06 levels in VASP, 4 runs (97 to 104 atoms): 121 to 234 s each on 16 vCPUs (AMD EPYC, Intel Xeon).", "r²SCAN optical spectrum in VASP, 4 runs (97 to 104 atoms): 388 to 725 s each on 16 vCPUs (AMD EPYC, Intel Xeon).", "r²SCAN+rVV10 elastic constants in VASP, with no result: 778 s on 16 vCPUs (AMD EPYC)."]}